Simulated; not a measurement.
{"formula": "PrPm2In3Te6", "space_group": "C2/m", "property": "band gap", "method": {"name": "HSE06, without phonons or spin–orbit coupling", "program": "our DFT code", "known_error": "In our tests on six semiconductors with 4f electrons in the core, HSE06's gap was narrower than the measured one, mostly an edge of absorption, by 0.35 eV on average and by up to 0.6."}, "notes": ["Spin–orbit coupling, which is left out, may narrow or close this gap.", "In our tests on 257 tellurides, it took 0.2 eV off the gap in the median, and up to 0.6.", "Real 4f levels can lie within the gap, and absorb light below it.", "Coordinates of k are in the reciprocal axes of the conventional cell.", "The remaining notes are on the crystal's structure and ground state.", "Pr and Pm are calculated as trivalent, with their 4f electrons held in the core, so those moments and levels are left out. Their PAW files are pslibrary's, regenerated with an added f projector that was set by agreement with VASP.", "The ground state's values with spin–orbit coupling are our DFT code's without it, plus the changes that VASP finds in r²SCAN, since our DFT code can't add it with our PAW files that hold 4f electrons in the core."], "caution": "The crystal's structure or ground state is in some doubt; see the notes after the results.", "structure": {"cell": {"a": 7.746, "b": 13.416, "c": 8.428, "beta": 107.83}, "sites": [["Pr", "2a", 0, 0, 0], ["Pm", "4g", 0, 0.3332, 0], ["In", "2d", 0, 0.5, 0.5], ["In", "4h", 0, 0.1658, 0.5], ["Te", "4i", 0.2608, 0, 0.7713], ["Te", "8j", 0.245, 0.1684, 0.2299]], "relaxed_in": "r²SCAN+rVV10", "starting_structure": "a calculated one from the Alexandria database"}, "values": {"band_gap_eV": 0.12, "gap_type": "indirect", "valence_top_at": "zone-boundary point k = (0, 0, 0.5)", "conduction_bottom_at": "zone-boundary point k = (0.5, 0.5, −0.5)", "least_direct_gap_eV": 1.14, "least_direct_gap_at": "zone-boundary point k = (0, 0, 0.5)", "band_gap_with_spin_orbit_eV": null}, "ground_state": {"method": "r²SCAN+rVV10", "program": "our DFT code", "energy_above_hull_meV_per_atom": 41, "band_gap_eV": 0.0, "band_gap_with_spin_orbit_eV": 0.0, "magnetic_order_without_4f_moments": "none"}, "notes_on_the_results": {"notes": ["The gap with spin–orbit coupling isn't calculated, since our PAW files with 4f electrons in the core are only scalar-relativistic. The change that VASP finds in the ground state's gap can't stand in for it, since that gap is closed or may be inverted.", "The remaining notes are on the crystal's structure and ground state.", "The ground state's bands, in r²SCAN+rVV10, touch or overlap only slightly, and that functional can close a real gap."]}, "run_times": {"this_property": ["Our DFT code, HSE06 single point with band energies (12 atoms, 36 k-points, bands at 5 k-points): 3.4 min on 32 vCPUs (Intel Xeon)."]}}